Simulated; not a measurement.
{"formula": "PtS2", "space_group": "P-3m1", "property": "point defect", "of": {"defect": "Eu on Pt's site"}, "method": {"name": "HSE06 supercell at one k-point, with the atoms held where r²SCAN+rVV10 left them after a search in PBEsol, and corrected for its size", "program": "VASP 6.6.1, with our DFT code for the band gap and the permittivities, and pydefect 0.10.1 for the correction", "known_error": "Levels of a 4f shell weren't checked against measurement, but in r²SCAN Eu's lay 1.1 and 2.9 eV nearer the valence band, in two crystals, than an empirical model of spectra puts them."}, "notes": ["Charges from +1 to −3 were calculated, in a supercell of 54 atoms whose images lie 10.7 Å apart. There, at one mean-value k-point, away from Γ, VASP relaxed eleven defect structures with PBEsol, and then, with r²SCAN+rVV10, the best at each charge that the defect held. A relaxation stops, often at its first step in the second functional, once it is predicted to gain under 4 meV more in the first or 8 meV in the second, and that gain is counted. One that runs out of steps may have up to 50 meV left. The size correction (after Kumagai and Oba) uses a static permittivity of 9.9 to 19.4 by axis.", "Each charge's spin was set by Hund's rule."], "caution": "Some of these results are doubtful; see the notes after them.", "values": {"stable_charges": null, "transition_levels": null}, "structure": {"cell": {"a": 3.552, "c": 5.127}, "sites": [["Pt", "1a", 0, 0, 0], ["S", "2d", "1/3", "2/3", 0.2391]], "relaxed_in": "r²SCAN+rVV10", "starting_structure": "a measured one from the Crystallography Open Database"}, "ground_state": {"method": "r²SCAN+rVV10", "program": "our DFT code", "energy_above_hull_meV_per_atom": 0, "magnetic_order": "none"}, "notes_on_the_results": {"notes": ["VASP then ran HSE06 on two of the defect's structures and on the perfect cell, with the atoms held. Those are the states that were stable in r²SCAN or might become so, and the hybrid hasn't tested any other charge. The valence-band top is the perfect cell's highest level, moved by r²SCAN's step from its k-point to the true top, and the gap of 1.2 eV is HSE06's by our DFT code. These values leave out spin–orbit coupling, which widens the ground state's gap by 0.05 eV.", "Its levels in HSE06 aren't settled, since not every run finished soundly.", "Counting from the valence-band top, the study from r²SCAN+rVV10's energies, in the same gap, has (0/−1) not settled; (−1/−2) not settled. Not all of that study's levels are settled.", "These further numbers aren't settled. HSE06 has only a state at a charge of −1, and so no level.", "The remaining notes are on the crystal's structure and ground state.", "At its size, the gap in r²SCAN+rVV10 is typically 20 to 40% too narrow, by our tests, and can be under half the real one."]}, "run_times": {"this_property": ["Our DFT code, r²SCAN single point, 2 runs (3 atoms): 2 s (240 k-points) and 7 s (864 k-points) on 4 vCPUs (Intel Xeon).", "Our DFT code, r²SCAN single point with band energies, 4 runs (3 atoms): from 2 s (384 k-points, bands at 4 k-points) to 11 s (450 k-points, bands at 232 k-points) on 4 vCPUs, summing to 23 s.", "Our DFT code, HSE06 single point with band energies (3 atoms, 288 k-points, bands at 3 k-points): 16 s on 16 vCPUs (AMD EPYC).", "Our DFT code, HSE06 single point (3 atoms, 288 k-points): 7 s on 16 vCPUs (AMD EPYC).", "Our DFT code, r²SCAN DFPT Γ-point phonons, permittivity and Born charges with their ground state (3 atoms, 450 k-points, 576-point k-mesh for the field's response in a reduced basis): 79 s on 4 vCPUs (AMD EPYC).", "pydefect, finite-size charge corrections, 14 runs: 2 to 3 s each on 4 vCPUs, summing to 35 s.", "Its runs, timed or not, include those on the perfect crystal, and the semilocal search for the defect's structures."]}}